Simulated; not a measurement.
{"formula": "AlP", "space_group": "F-43m", "property": "surface energy and band edges", "of": {"face": "(3 3 1)", "terminations": ["half a plane of Al, with P at 0.94 Å beneath it as cut", "half a plane of Al, with P at 0.31 Å beneath it as cut"]}, "method": {"name": "r²SCAN on a slab", "program": "dft"}, "notes": ["The cut leaves half of one plane on each side, and a face that ends in a whole plane can have very different values.", "The cut breaks 12.2 Al–P (2.37 Å) bonds per nm², for the two new faces together.", "The slab's two sides differ, so its energy and stress are their means, and any pair of numbers is in the order of the terminations.", "The slab is bare and stoichiometric. A learned potential (PET-OMat) chose its cut.", "The remaining notes are on the crystal's structure and ground state.", "The gap in r²SCAN is typically 20 to 30% too narrow, by our tests."], "caution": "Some of these results are doubtful; see the notes after them.", "structure": {"cell": {"a": 5.479}, "sites": [["Al", "4a", 0, 0, 0], ["P", "4c", 0.25, 0.25, 0.25]], "relaxed_in": "r²SCAN", "starting_structure": "a measured one from the Crystallography Open Database", "slab": {"atoms": 64, "thickness_A": 20.1, "surface_cell": {"a": 7.75, "b": 8.66, "gamma": 77.1}}}, "values": {"mean_surface_energy_J_per_m2": null, "ionisation_energy_eV": null, "electron_affinity_eV": null}, "ground_state": {"method": "r²SCAN", "program": "dft", "energy_above_hull_meV_per_atom": 0, "magnetic_order": "none"}, "notes_on_the_results": {"notes": ["As cut, the slab has an electric field inside, from a polar cut or from charge that passes between its sides, and it wasn't relaxed. Another termination of this face needn't have one. Such a field tilts a slab's levels, and makes its energy depend on its thickness. So its figures are unreliable, and none is given as a value."], "on_the_method": {"known_error": "None applies, since it gives no value."}}, "run_times": {"this_property": ["The learned potential PET-OMat, first guess at the structure, which DFT may not use (2 atoms): 9 s on 4 vCPUs (Intel Xeon).", "The learned potential PET-OMat, screening and relaxations of candidate slabs, 4 runs (at most 128 atoms): from 25 s (1 face) to 69 s (7 faces) on 16 vCPUs, summing to 3.1 min.", "r²SCAN relaxation in a fixed cell, 2 runs (cell with vacuum): 16 s (16 atoms, 15 k-points, 3 steps) and 31 s (24 atoms, 9 k-points, 4 steps) on 4 vCPUs (AMD EPYC).", "r²SCAN relaxation in a fixed cell, 2 runs (cell with vacuum): 15 s (32 atoms, 9 k-points, 2 steps) and 23 s (22 atoms, 15 k-points, 4 steps) on 16 vCPUs (Intel Xeon).", "r²SCAN single point, 11 runs: from 2 s (2 atoms, 312 k-points) to 52 s (32 atoms, 16 k-points, cell with vacuum) on 4 vCPUs, summing to 3.2 min.", "r²SCAN single point, 9 runs: from 8 s (2 atoms, 5,096 k-points) to 5.1 min (64 atoms, 49 k-points, cell with vacuum) on 16 vCPUs, summing to 14 min.", "r²SCAN single point with band energies, 2 runs (cell with vacuum): 30 s (22 atoms, 24 k-points, bands at 33 k-points) and 38 s (32 atoms, 16 k-points, bands at 17 k-points) on 16 vCPUs (AMD EPYC).", "r²SCAN single point with band energies (2 atoms, 6×6×6 k-mesh, bands at 1 k-point): 1 s on 4 vCPUs (AMD EPYC).", "HSE06 single point with band energies (2 atoms, 6×6×6 k-mesh, bands at 2 k-points): 7 s on 16 vCPUs (AMD EPYC).", "HSE06 single point, 2 runs (cell with vacuum): 50 s (16 atoms, 12 k-points) and 93 s (24 atoms, 9 k-points) on 16 vCPUs.", "Together these used 6.0 vCPU-hours.", "These runs were for 5 cuts of its faces together."]}}